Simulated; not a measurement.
{"formula": "Cd2OSe", "space_group": "I-42d", "property": "point defect", "of": {"defect": "N on Se's site"}, "method": {"name": "r²SCAN supercell at one k-point, searched from several starting structures in PBEsol, corrected for its size, and set against HSE06's band edges", "program": "VASP 6.6.1, with our DFT code for the band edges and the permittivity, and pydefect 0.10.1 for the correction", "known_error": "Twenty-four acceptors' levels were 0.26 eV from measured ones on average, and mostly too deep; formation energies were 0.5 eV off for Schottky and Frenkel pairs, nearly all in halides, and a like calculation of neutral oxygen vacancies was 0.8 eV off."}, "notes": ["Charges from +3 to −1 were calculated, in a supercell of 48 atoms whose images lie 10.4 Å apart. There, at one mean-value k-point, away from Γ, VASP relaxed 15 defect structures with PBEsol, and then, with r²SCAN, the best at each charge that the defect held. A relaxation stops, often at its first step in the second functional, once it is predicted to gain under 4 meV more in the first or 8 meV in the second, and that gain is counted. One that runs out of steps may have up to 50 meV left. The size correction (after Kumagai and Oba) uses a static permittivity of 12.2 to 12.7 by axis, from our DFT code's perturbation theory with r²SCAN. That functional gives this crystal a direct gap of only 0.29 eV, so the permittivity is a rough one, from a coarse k-mesh that avoids the points of high symmetry.", "Only the nearest neighbours are listed, so longer bonds may be left out.", "The remaining notes are on the crystal's structure and ground state.", "The gap of an oxide of Zn, Cd, In or tetravalent Sn in r²SCAN is often half the real one."], "caution": "Some of these results are doubtful; see the notes after them.", "values": {"stable_charges": null, "transition_levels": null, "formation_energy_with_fermi_level_at_valence_band_top_eV": null, "formation_energy_with_fermi_level_in_mid_gap_eV": null}, "structure": {"cell": {"a": 5.609, "c": 10.962}, "sites": [["Cd", "8d", 0.1815, 0.25, 0.125], ["O", "4a", 0, 0, 0], ["Se", "4b", 0, 0, 0.5]], "relaxed_in": "r²SCAN", "starting_structure": "a calculated one from the Alexandria database"}, "ground_state": {"method": "r²SCAN", "program": "our DFT code", "energy_above_hull_meV_per_atom": 84, "magnetic_order": "none"}, "notes_on_the_results": {"notes": ["The band edges are HSE06's, by our DFT code, 0.8 eV apart. Aligned by the mean electrostatic potential, HSE06's valence-band top lies 0.36 eV below r²SCAN's, and its conduction-band bottom 0.19 eV above r²SCAN's, whose gap is 0.28 eV with the supercell's settings. Unless it is said below, a deep level stays put while those edges move, so its depth changes by that edge's shift.", "The defect's levels aren't settled, since at a charge of +3 the whole cell rearranged. Started from the same rearrangement, the perfect supercell gains nothing that matters in PBEsol, so the rearrangement is the defect's own, and reaches too far for this cell.", "The study goes on without counting those runs of the defect, so none of the numbers below is settled. That leaves no calculated state at a charge of +3, though one there may be stable. It may lie far lower, so any formation energy below may be far too high, and any charge beyond those that were calculated is a guess. As the Fermi level rises through the gap, the defect's charge goes from +2 to +1, then 0. (+2/+1) lies 0.45 eV above the valence-band top and 0.39 eV below the conduction-band bottom. (+1/0) lies 0.58 eV above the valence-band top and 0.26 eV below the conduction-band bottom.", "At a charge of 0, with one unpaired electron and 73% of the atoms' spin on one N, it has 4 Cd at 2.28 Å, where Se had 4 Cd at 2.65 Å. At a charge of +1, it has 1 Se at 1.98 Å and 3 Cd at 2.24 to 2.28 Å, where Se had 4 Cd at 2.65 Å (of which 1 Cd is now 4.18 Å away), and lies 1.1 Å off the site, and one Se atom has moved 0.9 Å towards the defect's site. At a charge of +2, with one unpaired electron and 61% of the atoms' spin on one N, it has 1 Se at 1.85 Å and 3 Cd at 2.29 to 2.51 Å, where Se had 4 Cd at 2.65 Å (of which 1 Cd is now 4.26 Å away), and lies 1.2 Å off the site, and one Se atom has moved 1.1 Å towards the defect's site.", "Formation energy, not settled: 3.03 eV with the Fermi level in mid-gap (2.20 eV at the valence-band top and 3.22 eV at the conduction-band bottom), under the conditions of growth that favour the defect most, with chemical potentials, counted from the elements at 0 K, of −1.03 eV for N and −1.53 eV for Se, in equilibrium with elemental Cd, N₂ gas at 1000 K and 1 bar and solid CdSe from the Materials Project. These energies put the crystal 84 meV per atom above its competing phases of other formulas, so it is taken as level with them, which narrows the chemical potentials' range or fixes them.", "At a charge of +3 and +1 at least one starting structure didn't settle, or rearranged the whole cell, and is left out.", "These further numbers aren't settled. A state at a charge of +3 isn't counted, since the whole cell rearranged. If it is counted, then by r²SCAN's own states, at +3, +2, +1, 0 and −1, (+3/+2) lies 0.02 eV above the valence-band top."]}, "run_times": {"this_property": ["Our DFT code, r²SCAN single point (8 atoms, 75 k-points): 8 s on 4 vCPUs (Intel Xeon Platinum 8375C).", "Our DFT code, HSE06 single point (8 atoms, 5×5×5 k-mesh): 34 s on 16 vCPUs (AMD EPYC).", "Our DFT code, HSE06 single point with band energies (8 atoms, 5×5×5 k-mesh, bands at 3 k-points): 47 s on 16 vCPUs (AMD EPYC).", "Our DFT code, r²SCAN single point with band energies (8 atoms, 5×5×5 k-mesh, bands at 4 k-points): 7 s on 4 vCPUs (AMD EPYC).", "Our DFT code, r²SCAN DFPT permittivity and Born charges with their ground state (8 atoms, 75 k-points): 7.1 min on 4 vCPUs (Intel Xeon 6975P-C).", "Our DFT code, r²SCAN DFPT Γ-point phonons with their ground state (8 atoms, 75 k-points): 57 min on 4 vCPUs (Intel Xeon Platinum 8375C).", "pydefect, finite-size charge corrections, 16 runs: 2 to 3 s each on 4 vCPUs, summing to 33 s.", "Its runs, timed or not, include those on the perfect crystal, and any on an element, but not those behind its hull of competing phases."]}}